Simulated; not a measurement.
{"formula": "LaCuOSe", "space_group": "P4/nmm", "property": "phonon spectrum", "method": {"name": "harmonic phonons by finite displacements in r²SCAN", "program": "The DFT code for the forces and phonopy 4.13 for the interpolation, with our own scripts for the force constants and sums", "known_error": "In our tests of r²SCAN on insulators without moments, the highest optical frequency at Γ, without any longitudinal shift, was typically 1.3% from the measured one (91 crystals) and the entropy at 298 K 1.2% (62), with nine in ten within about 6 and 4%, but one soft polar mode was 30% too low."}, "notes": ["The force constants are from frozen waves at 7 distinct wavevectors, on a superlattice that is at least 11 Å across.", "The LO–TO splitting is from Born charges and ε∞ found by perturbation theory with r²SCAN.", "The optical frequencies at Γ are without the shift of the longitudinal modes.", "The sums over the modes are given whether or not the crystal survives to each temperature, and leave out anharmonicity and thermal expansion.", "An instability between the calculated wavevectors could be missed, as could a weak one to a uniform strain.", "The Debye temperature is that of a Debye spectrum with the same mean frequency, and can lie far from the usual one, which rests on the sound waves.", "The dispersion's lines are in the reciprocal axes of the conventional cell, and run from Γ up to the wave that doubles the primitive cell. A point with * is interpolated, which is least sure for the lowest branches, and can make a real mode imaginary. At ζ = 0 the longitudinal modes have their shift for that direction.", "The remaining notes are on the crystal's structure and ground state.", "r²SCAN puts Cu's and Ag's filled d levels too high, so such a compound's gap is typically 0.6 to 1.1 eV too narrow, and can close."], "values": {"has_imaginary_modes": false, "highest_frequency_cm-1": 541, "optical_frequencies_at_gamma_cm-1": [42, 42, 64, 64, 89, 96, 118, 118, 118, 118, 140, 159, 159, 169, 202, 301, 301, 301, 436, 436, 442], "highest_longitudinal_frequency_at_gamma_cm-1": 541, "frequencies_at_zone_boundary_cm-1": {"Z": [20, 20, 46, 46, 59, 59, 66, 69, 97, 112, 112, 124, 124, 158, 159, 159, 180, 201, 300, 302, 302, 436, 436, 541], "X": [45, 45, 66, 66, 80, 80, 98, 98, 102, 102, 139, 139, 153, 153, 176, 176, 191, 191, 329, 329, 374, 374, 461, 461], "R": [45, 45, 69, 69, 80, 80, 90, 90, 102, 102, 139, 139, 153, 153, 179, 179, 190, 190, 327, 327, 374, 374, 463, 463], "M": [59, 59, 70, 70, 84, 84, 119, 119, 125, 125, 158, 158, 171, 171, 173, 173, 205, 205, 278, 278, 290, 290, 527, 527], "A": [59, 59, 71, 71, 84, 84, 119, 119, 124, 124, 159, 159, 171, 171, 174, 174, 204, 204, 278, 278, 290, 290, 526, 526]}, "dispersion_cm-1": {"(ζ, 0, 0)": {"ζ = 0": [0, 0, 0, 42, 42, 64, 66, 89, 96, 118, 118, 118, 140, 143, 159, 159, 169, 202, 301, 301, 403, 436, 436, 442], "ζ = 1/8*": [21, 24, 44, 46, 53, 67, 69, 84, 95, 117, 120, 132, 140, 147, 158, 164, 171, 195, 301, 307, 413, 413, 432, 456], "ζ = 1/4*": [39, 47, 47, 63, 67, 77, 77, 90, 93, 114, 125, 143, 152, 155, 158, 172, 177, 184, 304, 322, 380, 419, 431, 465], "ζ = 3/8*": [43, 46, 65, 67, 72, 80, 87, 91, 107, 109, 131, 147, 149, 153, 174, 176, 180, 190, 313, 346, 351, 399, 449, 467], "ζ = 1/2": [45, 45, 66, 66, 80, 80, 98, 98, 102, 102, 139, 139, 153, 153, 176, 176, 191, 191, 329, 329, 374, 374, 461, 461]}, "(ζ, ζ, 0)": {"ζ = 0": [0, 0, 0, 42, 42, 64, 66, 89, 96, 118, 118, 118, 140, 143, 159, 159, 169, 202, 301, 301, 403, 436, 436, 442], "ζ = 1/8*": [28, 40, 51, 54, 55, 70, 77, 80, 92, 126, 127, 133, 140, 150, 162, 164, 173, 191, 293, 305, 402, 419, 429, 466], "ζ = 1/4*": [53, 58, 66, 68, 72, 74, 84, 89, 111, 133, 142, 145, 157, 162, 170, 172, 174, 190, 284, 303, 356, 372, 477, 494], "ζ = 3/8*": [56, 59, 70, 71, 81, 83, 98, 110, 122, 131, 154, 154, 167, 170, 174, 174, 193, 200, 279, 295, 310, 313, 513, 518], "ζ = 1/2": [59, 59, 70, 70, 84, 84, 119, 119, 125, 125, 158, 158, 171, 171, 173, 173, 205, 205, 278, 278, 290, 290, 527, 527]}, "(0, 0, ζ)": {"ζ = 0": [0, 0, 0, 42, 42, 64, 64, 96, 99, 118, 118, 118, 118, 159, 159, 166, 169, 202, 301, 301, 301, 436, 436, 541], "ζ = 1/8*": [8, 8, 18, 42, 42, 63, 63, 97, 97, 116, 116, 120, 120, 159, 159, 163, 172, 202, 301, 301, 301, 436, 436, 541], "ζ = 1/4*": [15, 15, 36, 43, 43, 62, 62, 90, 97, 114, 114, 122, 122, 159, 159, 160, 176, 201, 301, 301, 301, 436, 436, 541], "ζ = 3/8*": [19, 19, 45, 45, 52, 60, 60, 80, 97, 113, 113, 123, 123, 158, 159, 159, 179, 201, 300, 302, 302, 436, 436, 541], "ζ = 1/2": [20, 20, 46, 46, 59, 59, 66, 69, 97, 112, 112, 124, 124, 158, 159, 159, 180, 201, 300, 302, 302, 436, 436, 541]}}, "density_of_states": {"bin_width_cm-1": 40, "percent_of_modes": [1, 22, 16, 17, 18, 1, 0, 8, 4, 3, 2, 3, 4, 0]}, "mean_frequency_cm-1": 183, "mean_frequency_by_element_cm-1": {"La": 134, "Cu": 87, "O": 373, "Se": 138}, "debye_temperature_of_the_mean_frequency_K": 351, "widest_gap_cm-1": 73, "branch_groups": [{"branches": 18, "range_cm-1": [0, 205], "kinetic_energy_percent": {"Cu": 33, "Se": 33, "La": 32}}, {"branches": 6, "range_cm-1": [278, 541], "kinetic_energy_percent": {"O": 97}}], "zero_point_energy_meV_per_atom": 34.0, "vibrational_free_energy_meV_per_atom": {"50 K": 33, "100 K": 28, "200 K": 7, "298 K": -24, "600 K": -162, "1000 K": -404}, "vibrational_entropy_J_per_K_mol_atoms": {"50 K": 5.0, "100 K": 13.4, "200 K": 26.2, "298 K": 35.0, "600 K": 51.6, "1000 K": 64.2}, "isochoric_heat_capacity_J_per_K_mol_atoms": {"50 K": 8.7, "100 K": 15.6, "200 K": 21.0, "298 K": 22.9, "600 K": 24.4, "1000 K": 24.7}, "isochoric_specific_heat_at_298_K_J_per_g_K": 0.307, "mean_on_site_force_constant_N_per_m": {"La": 180, "Cu": 34, "O": 139, "Se": 99}, "rms_displacement_along_one_axis_at_298_K_Å": {"La": 0.078, "Cu": 0.156, "O": 0.086, "Se": 0.102}, "rms_displacement_along_one_axis_at_0_K_Å": {"La": 0.033, "Cu": 0.06, "O": 0.057, "Se": 0.044}, "rms_displacement_by_axis_at_298_K_Å": {"La": {"c": 0.084, "perpendicular to c": 0.074}, "Cu": {"c": 0.134, "perpendicular to c": 0.166}, "O": {"c": 0.098, "perpendicular to c": 0.079}, "Se": {"c": 0.104, "perpendicular to c": 0.101}}}, "structure": {"origin_choice": 2, "cell": {"a": 4.057, "c": 8.815}, "sites": [["La", "2c", 0.25, 0.25, 0.3596], ["Cu", "2a", 0.75, 0.25, 0], ["O", "2b", 0.75, 0.25, 0.5], ["Se", "2c", 0.25, 0.25, 0.8331]], "relaxed_in": "r²SCAN", "starting_structure": "a measured one from the Crystallography Open Database"}, "ground_state": {"method": "r²SCAN", "program": "dft", "energy_above_hull_meV_per_atom": 0, "magnetic_order": "none"}, "notes_on_the_results": {"notes": ["The zone's boundary is listed only where a wave doubles the cell. The softest mode there has 43% of its kinetic energy on La, 31% on Cu and 21% on Se, and moves the atoms mostly perpendicular to c. Cu moves furthest."]}, "run_times": {"this_property": ["r²SCAN single point, 9 runs (8 atoms, 144 k-points): 12 to 30 s each on 4 vCPUs (AMD EPYC), summing to 3.8 min.", "r²SCAN single point, 22 runs: from 16 s (16 atoms, 72 k-points) to 54 s (32 atoms, 36 k-points) on 16 vCPUs (AMD EPYC), summing to 9.6 min.", "r²SCAN DFPT permittivity and Born charges with their ground state (8 atoms, 100 k-points, further k-points of its own for the field's response): 57 s on 4 vCPUs (AMD EPYC).", "phonopy, phonon spectrum and thermal properties from given force constants (8 atoms): 2 s on 4 vCPUs (AMD EPYC).", "phonopy, phonon density of states from given force constants (8 atoms): 1 s on 4 vCPUs (AMD EPYC).", "phonopy, phonon dispersion from given force constants (8 atoms): 1 s on 4 vCPUs (AMD EPYC).", "Together these used 2.9 vCPU-hours."]}}